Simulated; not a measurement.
{"formula": "Zr5InPb3", "space_group": "P6_3/mcm", "property": "Bader charges", "method": {"name": "r²SCAN, with Bader's analysis of the density", "program": "our DFT code", "known_error": "In our tests on over 100 crystals, our DFT code's and VASP's mean charges of an element differed by 0.01 e in the median, and by about 0.3 e at most, in perchlorates, where our DFT code's match a calculation with all the electrons."}, "notes": ["Sites are numbered by element in the order of the structure's list, and are given only where an element's atoms differ by 0.05 e or more.", "A Bader charge is not an oxidation state: in a salt it's usually smaller, and in an alloy it also counts how the atoms share the space.", "Our own script averages the atoms' charges, and gives any maximum of the density on a bond between two like atoms of a non-metal or metalloid to those atoms.", "Electrons between the atoms, as in an electride, count as an atom's unless the density has a maximum there.", "The values leave out spin–orbit coupling."], "structure": {"cell": {"a": 8.907, "c": 6.01}, "sites": [["Zr", "4d", "1/3", "2/3", 0], ["Zr", "6g", 0.2789, 0, 0.25], ["In", "2b", 0, 0, 0], ["Pb", "6g", 0.6168, 0, 0.25]], "relaxed_in": "r²SCAN", "starting_structure": "a calculated one from the Materials Project"}, "values": {"mean_charges_e": {"Zr": 1.08, "In": -1.0, "Pb": -1.46}, "charges_of_unlike_sites_e": {"Zr1": 0.88, "Zr2": 1.21}, "mean_basin_volumes_Å3": {"Zr": 17.9, "In": 24.6, "Pb": 30.8}}, "ground_state": {"method": "r²SCAN", "program": "our DFT code", "energy_above_hull_meV_per_atom": 0, "magnetic_order": "none"}, "run_times": {"this_property": ["Our DFT code, r²SCAN single point with Bader charges (18 atoms, 288 k-points): 16 s on 16 vCPUs (AMD EPYC)."]}}